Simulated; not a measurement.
{"formula": "Sc2GeTe4", "space_group": "C2/m", "property": "surface energy and band edges", "of": {"face": "(1 0 0)", "termination": "half a plane of Ge, with Te at 1.67 Å beneath it as cut"}, "method": {"name": "r²SCAN+rVV10 on a slab, with HSE06 for the band edges that are marked so", "program": "dft", "known_error": "In our tests on ten faces, ionisation energies were on average 0.4 eV off in HSE06 and 0.8 in r²SCAN, and up to 1.1 and 1.7 too low (MgO), and seven faces' affinities 0.3 and 0.4 eV off on average, and up to 0.9 and 1.2; the surface energy is untested."}, "notes": ["The cut leaves half of one plane on each side, and a face that ends in a whole plane can have very different values.", "The cut breaks 10.1 Ge–Te (2.97 to 2.99 Å) bonds per nm², for the two new faces together.", "The slab is bare and stoichiometric. A learned potential (PET-OMat) chose its cut and starting positions, from which r²SCAN+rVV10 relaxed it, with its middle held. A reconstruction may have been missed.", "The remaining notes are on the crystal's structure and ground state.", "With spin–orbit coupling a gap in r²SCAN+rVV10 is usually too narrow, so it needn't be nearer the real one than the gap without."], "caution": "The crystal's structure or ground state is in some doubt; see the notes after the results.", "structure": {"cell": {"a": 15.418, "b": 4.139, "c": 7.21, "beta": 116.27}, "sites": [["Sc", "4i", 0.2596, 0, 0.2782], ["Ge", "2a", 0, 0, 0], ["Te", "4i", 0.1211, 0, 0.4554], ["Te", "4i", 0.3653, 0, 0.0242]], "relaxed_in": "r²SCAN+rVV10", "starting_structure": "a calculated one from the Alexandria database", "slab": {"atoms": 42, "thickness_A": 20.7, "surface_cell": {"a": 7.21, "b": 8.28, "gamma": 90.0}}}, "values": {"surface_energy_J_per_m2": 0.24, "ionisation_energy_eV": 4.87, "electron_affinity_eV": 4.41, "ionisation_energy_hse06_eV": 4.94, "electron_affinity_hse06_eV": 4.14, "gap_at_face_eV": 0.46, "tensile_surface_stress_averaged_over_directions_N_per_m": 0.2, "outer_atoms_move_out_from_slab_middle_A": {"Ge": -0.43}}, "ground_state": {"method": "r²SCAN+rVV10", "program": "dft", "energy_above_hull_meV_per_atom": 52, "magnetic_order": "none"}, "notes_on_the_results": {"notes": ["The values leave out spin–orbit coupling, which takes the crystal's gap from 0.46 to 0.34 eV, and can move both band edges.", "The remaining notes are on the crystal's structure and ground state.", "In r²SCAN+rVV10, a gap as narrow as this crystal's is often half the real one, or less."]}, "run_times": {"this_property": ["The learned potential PET-OMat, first guess at the structure, which DFT may not use (7 atoms): 9 s on 4 vCPUs (Intel Xeon).", "The learned potential PET-OMat, screening and relaxations of candidate slabs, 3 runs (at most 128 atoms): from 38 s (1 face) to 2.0 min (15 faces) on 16 vCPUs (AMD EPYC), summing to 3.5 min.", "r²SCAN+rVV10 relaxation in a fixed cell (28 atoms, 12 k-points, cell with vacuum, 4 steps): 89 s on 4 vCPUs (Intel Xeon 6975P-C).", "r²SCAN+rVV10 relaxation in a fixed cell, 5 runs (cell with vacuum): from 27 s (21 atoms, 18 k-points, 6 steps) to 85 s (84 atoms, 6 k-points, 4 steps) on 16 vCPUs, summing to 4.1 min.", "r²SCAN+rVV10 single point, 2 runs (cell with vacuum): 22 s (21 atoms, 8 k-points) and 82 s (28 atoms, 16 k-points) on 4 vCPUs.", "r²SCAN+rVV10 single point, 6 runs (cell with vacuum): from 12 s (28 atoms, 6 k-points) to 89 s (84 atoms, 12 k-points) on 16 vCPUs (AMD EPYC), summing to 3.5 min.", "r²SCAN+rVV10 single point (56 atoms, 12 k-points, cell with vacuum): 4 s on one H100 GPU.", "r²SCAN+rVV10 single point, 3 runs: from 26 s (7 atoms, 168 k-points) to 47 s (14 atoms, 80 k-points) on 4 vCPUs (Intel Xeon), summing to 1.8 min.", "r²SCAN+rVV10 single point with band energies, 3 runs (cell with vacuum): from 31 s (28 atoms, 28 k-points, bands at 35 k-points) to 3.1 min (84 atoms, 12 k-points, bands at 17 k-points) on 16 vCPUs (AMD EPYC), summing to 4.7 min.", "r²SCAN+rVV10 single point with band energies, 2 runs (7 atoms, bands at 1 k-point): 10 s (80 k-points) and 11 s (108 k-points) on 4 vCPUs (AMD EPYC).", "HSE06 single point with band energies (7 atoms, 80 k-points, bands at 5 k-points): 29 s on 16 vCPUs (AMD EPYC).", "HSE06 single point, 3 runs (cell with vacuum): from 42 s (21 atoms, 8 k-points) to 3.2 min (56 atoms, 4 k-points) on 16 vCPUs (AMD EPYC), summing to 5.2 min.", "Together these used 6.1 vCPU-hours and 4 s of an H100.", "These runs were for 3 cuts of its faces together."]}}